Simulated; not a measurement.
{"step": "N(CH3)2* + O* → CH3NCH2* + OH*", "face": "Mo(110)", "about": "Part of a network of reactions for the thermal atomic layer deposition of Mo on itself. The slab was cut from the crystal at rev-vdW-DF2's lattice (a = 3.149 Å), and is 6.7 Å thick, with its lowest 50% of atoms held. In rev-vdW-DF2's tests of this slab with Cl, CO and an adatom, a finer k-mesh than the energies' moved an energy of adsorption by up to 0.03 eV (1.5%), a wider cell (where the site was the same) by 0.02 eV (0.8%), and more held layers by 0.02 eV (0.9%), where the percentages are of those energies' mean size. ", "method": "Plane-wave PAW DFT in our DFT code. rev-vdW-DF2 made the structures and vibrations, from starts that learned potentials proposed, and r²SCAN+rVV10, optB88-vdW and RPBE are single points on those structures. optB88-vdW is close kin to rev-vdW-DF2, so their agreement shows little, and RPBE has no dispersion, so it binds large fragments too weakly. A star marks what is adsorbed. Each fragment is alone in its cell on a clean face, where a film that grows is crowded and rough. Energies are electronic, with no zero-point energy unless they say so. The slab is Mo64, with its lowest 32 atoms held, in a cell of 1.12 nm² by 22.5 Å, with a dipole correction. Its k-mesh is 2×2 shifted for structures and 3×3 for energies, which are extrapolated from a Gaussian smearing of 0.2 eV. Each energy had a search for lower electronic states. rev-vdW-DF2's also tested for a magnet, and the other methods have spin only where it found one. Wavenumbers are with the slab held still, so by the reduced mass the stretch of a bond to one of its atoms is too low, by up to about half where that atom is much the lighter. Reactants and products are each at their lowest found, and apart, from runs that aren't among those timed here. Atoms count as bonded within 1.22 times the sum of their covalent radii plus 0.1 Å, and hollows of different stacking aren't told apart.", "search": "The learned potential PET-MAD began 18 scans and 40 guesses with the bonds half made, and refined the lowest, which it also tried at 24 other places. Another learned potential climbed from 32 copies of the lowest tops. DFT tried 4 of the lowest paths, and a lower one may exist. Moves between sites and conformers are taken to be faster than the step. One calculator jumped between all these structures, which is the likely cause of any warning on its trajectory's energy.", "known_errors": ["Against 15 barriers of small molecules on Ru, Rh, Ir and NiAl, derived from measurements (three are those of functionals that match molecular beams, one of them RPBE), the mean absolute error was 0.41 eV (46% of the mean size) in rev-vdW-DF2, 0.50 (55%) in r²SCAN+rVV10, 0.35 (39%) in optB88-vdW and 0.16 (18%) in RPBE. On average rev-vdW-DF2 put the 7 from the gas 0.56 eV (77%) too low, the 5 splittings on the surface 0.29 eV (31%) too low and the 3 recombinations 0.28 eV (22%) too high. In rev-vdW-DF2, 29 differences between them of over 0.2 eV (0.87 on average) were 58% off, and 86% had the right sign. So rev-vdW-DF2 missed our pass mark (0.2 eV and 25%, with differences under 50% off and 85% right in sign). RPBE met it. Trends between faces are barely tested. No measured case had a halogen, a precursor or a large ligand, or was on Mo or a silicide.", "A random 162 steps were searched again on PET-MAD alone, about three times as hard and from another seed. In rev-vdW-DF2 its top was over 0.1 eV lower (about 14% of a typical barrier) in 24, and that much higher in 11. Only 10 of the lower ones were converged saddles that lead to the products, and those were at most 0.5 eV lower.", "As a test of the program alone, VASP made r²SCAN+rVV10 single points on the same structures for 1099 steps of smaller fragments without spin. Its barriers differed from our DFT code's by a mean 0.004 eV (0.6% of their mean size), and by at most 0.03."], "outcome": "The top is a saddle that was converged on DFT's forces, with a negative curvature along its mode. DFT relaxations from its two sides gave the structures before and after it. Those could stop at 0.05 eV/Å, so either may be a shelf and no true minimum.", "top_above_the_reactants_eV": {"rev-vdW-DF2": 1.34, "r²SCAN+rVV10": 1.39, "optB88-vdW": 1.43, "RPBE": 1.44, "range": "0.10 eV, 7% of their mean size (0.09 eV without RPBE)"}, "reaction_energy_eV": {"rev-vdW-DF2": 0.32, "r²SCAN+rVV10": 0.26, "optB88-vdW": 0.42, "RPBE": 0.43, "range": "0.17 eV, 48% of their mean size (0.16 eV without RPBE)", "signs": "agree"}, "rates": {"about": "By transition-state theory, at kT/h over the highest in free energy of the top and the two sides, with no tunnelling, diffusion or count of equivalent paths. Where two fragments meet, a constant is per site, and is to be multiplied by both coverages. The adsorbate's atoms vibrate harmonically on a rigid slab, with imaginary modes and those under 50 cm⁻¹ raised to that, which understates the entropy of what is loosely bound.", "°C": [200, 300, 400], "forward": {"rev-vdW-DF2_zero_point_change_to_the_top_eV": -0.13, "rev-vdW-DF2_prefactor_over_the_top_at_300_°C_per_s": "2.2e+12", "log10_rate_constant_per_s": {"rev-vdW-DF2": [-0.6, 1.7, 3.3], "r²SCAN+rVV10": [-1.1, 1.3, 2.9], "optB88-vdW": [-1.5, 0.9, 2.6], "RPBE": [-1.6, 0.8, 2.6], "range": [1.0, 0.9, 0.7], "range_without_RPBE": [0.9, 0.8, 0.7]}}, "backward": {"rev-vdW-DF2_zero_point_change_to_the_top_eV": -0.08, "rev-vdW-DF2_prefactor_over_the_top_at_300_°C_per_s": "4.3e+12", "log10_rate_constant_per_s": {"rev-vdW-DF2": [2.6, 4.4, 5.6], "r²SCAN+rVV10": [1.5, 3.5, 4.8], "optB88-vdW": [2.8, 4.5, 5.7], "RPBE": [2.8, 4.5, 5.7], "range": [1.3, 1.0, 0.9], "range_without_RPBE": [1.3, 1.0, 0.9]}}}, "in_rev-vdW-DF2": {"apart": {"N(CH3)2*": "N to 2 Mo", "O*": "O to 3 Mo", "CH3NCH2*": "C to 3 Mo; H to 1 Mo; N to 2 Mo", "OH*": "O to 3 Mo"}, "along_the_path": {"before": {"eV_against_the_top_on_the_structures_mesh": -1.31, "parting_C6–H7_Å": 1.11, "forming_H7–O10_Å": 2.65, "bonded": "N to 2 Mo; O to 3 Mo"}, "top": {"eV_against_the_top_on_the_structures_mesh": 0.0, "parting_C6–H7_Å": 1.5, "forming_H7–O10_Å": 1.2, "bonded": "N to 2 Mo; C to 1 Mo; H to 1 Mo; O to 3 Mo"}, "after": {"eV_against_the_top_on_the_structures_mesh": -0.86, "parting_C6–H7_Å": 3.27, "forming_H7–O10_Å": 0.97, "bonded": "N to 2 Mo; C to 2 Mo; O to 3 Mo"}}, "at_the_top": {"bonds_to_the_slab_Å": {"N5–Mo(s)": [2.16, 2.2], "C6–Mo(s)": [2.37], "H7–Mo(s)": [1.98], "O10–Mo(s)": [2.07, 2.11, 2.28]}, "own_bonds_Å": {"C1–N5": 1.48, "N5–C6": 1.48, "H7–O10": 1.2}, "bader_charge_e": -1.53, "bader_charges_e": {"C1": 0.3, "N5": -1.09, "C6": -0.06, "O10": -1.13}, "work_function_eV": {"clean": 4.84, "with_it": 4.37}, "d_band_centre_of_the_bonded_atoms_when_clean_eV": -0.21, "largest_move_of_a_slab_atom_Å": 0.13, "wavenumbers_cm-1": "1272i 126 145 190 219 260 313 363 373 385 479 561 654 881 1008 1027 1075 1085 1155 1187 1375 1393 1400 1427 1581 2803 2873 2902 2944 2951", "structure_Å": "C1 0.00 0.00 2.89; H2 0.93 0.04 3.49; H3 -0.14 -1.03 2.53; H4 -0.85 0.26 3.54; N5 0.07 0.94 1.76; C6 0.22 2.33 2.24; H7 1.23 3.38 1.85; H8 -0.71 2.72 2.68; H9 0.97 2.33 3.07; O10 2.05 4.11 1.36; Mo(s) -1.34 0.71 0.09; Mo(s) 1.39 0.57 0.08; Mo(s) 0.38 3.27 0.07; Mo(s) 3.29 3.14 0.02; Mo(s) 2.23 5.77 0.07"}}, "run_times": ["a search for a fragment's poses with the learned potential PET-MAD (73 atoms): 129 s on 16 vCPUs (AMD EPYC).", "a search for a step's saddles with the learned potential PET-MAD (74 atoms): 1,731 s on 16 vCPUs (AMD EPYC).", "rev-vdW-DF2 search for a saddle and its ends in our DFT code, with the learned potential PET-MAD choosing the steps, 2 runs (74 atoms): 491 to 1,251 s each on 16 vCPUs (AMD EPYC).", "rev-vdW-DF2 relaxation of a slab in our DFT code (64 atoms): 29 s on 16 vCPUs (AMD EPYC).", "rev-vdW-DF2 single point on a slab in our DFT code, with a search for lower electronic states, 3 runs (64 to 74 atoms): 19 to 380 s each on 16 vCPUs (AMD EPYC).", "r²SCAN+rVV10 single point on a slab in our DFT code, with a search for lower electronic states, 2 runs (64 to 74 atoms): 123 to 214 s each on 16 vCPUs (AMD EPYC).", "optB88-vdW single point on a slab in our DFT code, with a search for lower electronic states, 2 runs (64 to 74 atoms): 37 to 85 s each on 16 vCPUs (AMD EPYC).", "RPBE single point on a slab in our DFT code, with a search for lower electronic states, 2 runs (64 to 74 atoms): 32 to 59 s each on 16 vCPUs (AMD EPYC).", "searches for saddles and their ends with a learned potential, and not DFT (74 atoms): 20 s on one shared H100.", "rev-vdW-DF2 force constants of an adsorbate by finite differences in our DFT code, 2 runs (74 atoms): 524 to 532 s each on 16 vCPUs (AMD EPYC)."]}